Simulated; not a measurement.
{"formula": "MgGa2HfO6", "space_group": "R3", "property": "band gap under pressure", "method": {"name": "r²SCAN, from cells of slightly less and more volume with the shape and atoms relaxed, at 0 K", "program": "dft", "known_error": "In our tests of r²SCAN on nine mostly stiff crystals without moments, the gap's dE/d ln V was on average 1.0 eV from the measured one and its dE/dP 7 meV per GPa, though a soft crystal's error per GPa can be many times that."}, "notes": ["The slopes leave out spin–orbit coupling, which can change them.", "The remaining notes are on the crystal's structure and ground state.", "The gap in r²SCAN is typically 20 to 30% too narrow, by our tests."], "structure": {"cell": {"a": 5.135, "c": 13.775}, "sites": [["Mg", "3a", 0, 0, 0], ["Ga", "3a", 0, 0, 0.2137], ["Ga", "3a", 0, 0, 0.7077], ["Hf", "3a", 0, 0, 0.4964], ["O", "9b", 0.0405, 0.3528, 0.7729], ["O", "9b", 0.0441, 0.6869, 0.2725]], "relaxed_in": "r²SCAN", "starting_structure": "a calculated one from the Alexandria database"}, "values": {"gap_slope_with_pressure_meV_per_GPa": 55.4, "gap_slope_with_log_volume_eV": -10.3, "least_direct_gap_slope_with_log_volume_eV": -10.3, "hydrostatic_bulk_modulus_GPa": 186}, "ground_state": {"method": "r²SCAN", "program": "dft", "energy_above_hull_meV_per_atom": 103, "band_gap_eV": 4.4, "band_gap_with_spin_orbit_eV": 4.38, "magnetic_order": "none"}, "notes_on_the_results": {"notes": ["With 2% less and more volume (steps of 0.02 in ln V), and the shape and atoms relaxed, the pressure changes by +3.90 and −3.55 GPa, which is a bulk modulus of 186 GPa. Each 1% of volume changes a by 0.28% and c by 0.45%.", "The r²SCAN gap changes by +207 meV when squeezed and by −205 meV when stretched, so dE/d ln V is −10.31 eV and dE/dP is 55.4 meV per GPa.", "The least direct gap changes by +208 meV when squeezed and by −206 meV when stretched, so its dE/d ln V is −10.34 eV and its dE/dP is 55.5 meV per GPa."]}, "run_times": {"this_property": ["r²SCAN relaxation in a fixed cell, 5 runs (10 atoms, 432 k-points): from 8 s (1 step) to 13 s (4 steps) on 16 vCPUs, summing to 56 s.", "r²SCAN single point with band energies, 3 runs (10 atoms, 98 k-points, bands at 42 k-points): 7 to 8 s each on 4 vCPUs (AMD EPYC), summing to 23 s.", "Together these used 16 vCPU-minutes."]}}